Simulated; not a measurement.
{"formula": "CaHfNi2", "space_group": "P4/mmm", "property": "optical response and colour of a metal", "method": {"name": "r²SCAN", "program": "dft", "known_error": "In our tests on 21 metals, its reflectance near 633 nm missed the measured one by 4 percentage points in the median, but by 19 to 28 in copper, TiN and AuAl₂, and in an earlier test by 38 in VN."}, "notes": ["The spectrum is that of independent particles, without local fields or spin–orbit coupling. The free electrons' damping isn't calculated, but taken as 0.1 eV. The transitions between bands are smeared by 0.1 eV, and their lifetimes, which would smooth peaks and dips, are left out.", "A reflectance is a flat surface's at normal incidence, and the colour is that of its mirror reflection in daylight. They and ε are means over polarisations. The film is free-standing and has that mean ε, and the sunlight is AM1.5G. The sphere is far smaller than the wavelength, and a value for a range is a mean over photon energy.", "The lowest plasmon is taken as the first energy at which ε₁ rises through zero with an ε₂ under 2, or under 5 if that zero is sharp. The strongest peak of energy loss can lie far higher. Over 8 eV ε₁ often grazes zero, so the plasmon can be many eV wide, and another zero could have counted. Its energy hasn't been tested against measurement."], "structure": {"cell": {"a": 3.231, "c": 6.857}, "sites": [["Ca", "1a", 0, 0, 0], ["Hf", "1b", 0, 0, 0.5], ["Ni", "2h", 0.5, 0.5, 0.3065]], "relaxed_in": "r²SCAN", "starting_structure": "a calculated one from the Alexandria database"}, "values": {"unscreened_plasma_energy_of_free_electrons_eV": 4.61, "least_unscreened_plasma_energy_over_polarisations_eV": 3.92, "polarisation_of_plasmon_and_onset": "across c", "lowest_plasmon_eV": 12.66, "interband_onset_eV": null, "reflectance_percent": {"450 nm": 34, "550 nm": 53, "633 nm": 54, "650 nm": 54}, "permittivity_at_633_nm": {"ε1": -1.9, "ε2": 13}, "interband_ε2": {"0.5 eV": 45, "0.75 eV": 51, "1 eV": 41, "1.25 eV": 21, "1.5 eV": 13, "2 eV": 13, "3 eV": 8.8, "5 eV": 8.5}, "plasmonic_quality_−ε1/ε2_at_633_nm": 0.15, "colour_CIELAB": {"L*": 77, "a*": -4, "b*": 18, "C*": 18}, "sunlight_absorbed_by_an_opaque_piece_percent": 41, "daylight_through_a_10_nm_film_percent": 37, "width_of_hyperbolic_range_eV": 0.0, "absorption_of_a_small_sphere_in_water_um2_per_um3": {"400 to 700 nm": 25, "700 to 1350 nm": 6.2}, "mean_interband_ε2_from_800_to_2500_nm": 34}, "ground_state": {"method": "r²SCAN", "program": "dft", "energy_above_hull_meV_per_atom": 114, "magnetic_order": "none"}, "notes_on_the_results": {"notes": ["The free electrons' plasma energy is 4.61 eV (4.9 across c and 3.9 along c). The plasmon is given for light polarised across c, where the crystal conducts best. That polarisation's ε₁ first rises through zero at 2.59 eV, but with an ε₂ of 6.5 that is too damped to count as a plasmon. The lowest zero that is sharp, or has little loss, is the plasmon at 12.66 eV.", "Up to 8 eV, the mean ε₂ of the transitions between bands has local peaks of 51 at 0.8 eV and 9.8 at 4.3 eV. For light polarised across c, the ε₂ of the transitions between bands is already over 1 at 0.3 eV, the lowest energy that is looked at, so no onset is given. A clear window, in which it stays under 1 just above the plasmon, is looked for only where the plasmon lies under 5 eV.", "At 633 nm, by axis, ε is −5.6 + 10i across c and 5.5 + 18i along c. Depending on the polarisation, it reflects 57% across c and 48% along c, a contrast of 9 points.", "Between 0.5 and 5 eV, a small sphere of it in water absorbs with its most prominent peak at 2.60 eV, where its cross-section for each volume is 34 μm² per μm³ and ε is −3.2 + 7.3i for the polarisation that absorbs most. By 5 eV that cross-section has risen further, to 54. The sphere's plasmon needs ε₁ near −3.5 and a small ε₂.", "From 1.63 eV to 2.10 eV, ε₁ is negative for one polarisation and positive for another, and that is the widest of several such stretches. But to count as hyperbolic it has to be larger in size than ε₂ in both, and no such range is 0.05 eV wide. Within that stretch it comes nearest at 1.88 eV, where ε is −6.3 + 10i across c and 5.6 + 15i along c."]}, "run_times": {"this_property": ["r²SCAN single point with independent-particle optics (4 atoms, 784 k-points, 196-point k-mesh for the optics, 80 bands, k·p interpolation between the k-points): 52 s on 4 vCPUs (Intel Xeon)."]}}